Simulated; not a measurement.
{"formula": "Cu2MgSiSeS3", "space_group": "Cm", "property": "point defect", "of": {"defect": "Si vacancy"}, "method": {"name": "r²SCAN supercell at one k-point, searched from several starting structures in PBEsol, corrected for its size, and set against HSE06's band edges", "program": "VASP 6.6.1, with our DFT code for the band edges and the permittivity, and pydefect 0.10.1 for the correction"}, "notes": ["Charges from +2 to −4 were calculated, in a supercell of 48 atoms whose images lie 10.1 Å apart. There, at one mean-value k-point, away from Γ, VASP relaxed 50 defect structures with PBEsol, and then, with r²SCAN, the best at each charge that the defect held. A relaxation stops, often at its first step in the second functional, once it is predicted to gain under 4 meV more in the first or 8 meV in the second, and that gain is counted. One that runs out of steps may have up to 50 meV left. The size correction (after Kumagai and Oba) uses a static permittivity of 8.4 to 8.6 by axis.", "The remaining notes are on the crystal's structure and ground state.", "r²SCAN puts Cu's and Ag's filled d levels too high, so such a compound's gap is typically 0.6 to 1.1 eV too narrow, and can close."], "caution": "Some of these results are doubtful; see the notes after them.", "values": {"host_band_gap_eV": 2.69, "stable_charges": [2, 1, 0, -1, -2, -3, -4], "further_charges_may_be_stable": true, "transition_levels": [{"charges": "+2/+1", "above_valence_band_eV": 0.56, "below_conduction_band_eV": 2.12}, {"charges": "+1/0", "above_valence_band_eV": null, "below_conduction_band_eV": null}, {"charges": "0/-1", "above_valence_band_eV": null, "below_conduction_band_eV": null}, {"charges": "-1/-2", "above_valence_band_eV": 1.55, "below_conduction_band_eV": 1.13}, {"charges": "-2/-3", "above_valence_band_eV": 2.13, "below_conduction_band_eV": 0.56}, {"charges": "-3/-4", "above_valence_band_eV": 2.57, "below_conduction_band_eV": 0.11}], "formation_energy_with_fermi_level_at_valence_band_top_eV": {"+2": 2.64, "+1": 3.2, "0": null, "-1": 4.53, "-2": 6.08, "-3": 8.21, "-4": 10.78}, "formation_energy_with_fermi_level_in_mid_gap_eV": 3.18, "growth_for_these_energies": {"favours_the_defect": "most", "chemical_potentials_from_elements_at_0_K_eV": {"Si": -0.88}, "in_equilibrium_with": ["the phases into which the crystal would decompose, in its place", "elemental Cu", "solid Cu₃SiS₄ from Alexandria", "solid Mg₂SiS₄ from the Materials Project", "solid MgS from the Materials Project"]}, "opposite_growth": {"chemical_potentials_from_elements_at_0_K_eV": {"Si": -0.8}, "in_equilibrium_with": ["the phases into which the crystal would decompose, in its place", "elemental Cu", "solid Cu₃SiS₄ from Alexandria", "solid Cu₅Si₂S₇ (structure by analogy)"], "adds_to_formation_energy_eV": 0.08}, "unpaired_electrons": {"+2": 0, "+1": 1, "0": 0, "-1": 3, "-2": 2, "-3": 1, "-4": 0}, "capture_of_a_carrier": {"charge_before": -2, "captures": "hole", "zero_phonon_line_eV": 1.55, "relaxation_energy_eV": 0.11, "mean_phonon_energy_meV": null, "huang_rhys_factor": null, "classical_barrier_to_nonradiative_capture_eV": null, "emission_peak_if_radiative_eV": 1.45, "emission_width_at_300_K_eV": 0.17}}, "structure": {"cell": {"a": 7.73, "b": 7.718, "c": 6.441, "beta": 126.28}, "sites": [["Cu", "4b", 0, 0.236, 0], ["Mg", "2a", 0.4921, 0, 0.4727], ["Si", "2a", 0.9837, 0, 0.4826], ["Se", "2a", 0.3494, 0, 0.746], ["S", "2a", 0.8867, 0, 0.7336], ["S", "4b", 0.3639, 0.2769, 0.234]], "relaxed_in": "r²SCAN", "starting_structure": "a calculated one from the Open Quantum Materials Database"}, "ground_state": {"method": "r²SCAN", "program": "our DFT code", "energy_above_hull_meV_per_atom": 15, "magnetic_order": "none"}, "notes_on_the_results": {"notes": ["Aligned by the mean electrostatic potential, HSE06's valence-band top lies 0.72 eV below r²SCAN's, and its conduction-band bottom 0.07 eV above r²SCAN's, whose gap is 1.89 eV with the supercell's settings. Unless it is said below, a deep level stays put while those edges move, so its depth changes by that edge's shift.", "It isn't clear whether one of its orbitals shifts with a band edge from r²SCAN to HSE06, which leaves its donor level and its acceptor level unsettled.", "At a charge of −4, its 3 nearest S (at first 2.15 Å away) move about 0.1 Å outwards, and its nearest Se (at first 2.28 Å away) moves about 0.05 Å inwards. At a charge of −3, with one unpaired electron and 65% of the atoms' spin on three S and five Cu, its 3 nearest S (at first 2.15 Å away) move about 0.05 Å outwards, and its nearest Se (at first 2.28 Å away) moves about 0.1 Å inwards. At a charge of −2, with two unpaired electrons, its 3 nearest S (at first 2.15 Å away) move about 0.05 Å outwards, and its nearest Se (at first 2.28 Å away) moves about 0.1 Å inwards. At a charge of −1, with three unpaired electrons, its 3 nearest S (at first 2.15 Å away) move about 0.1 Å outwards, and its nearest Se (at first 2.28 Å away) moves about 0.1 Å inwards. At a charge of 0, its 3 nearest S (at first 2.15 Å away) move by up to 0.1 Å outwards and 0.2 Å inwards, and its nearest Se (at first 2.28 Å away) moves about 0.25 Å inwards, and one S and one Se have formed a bond of 2.61 Å.", "These energies put the crystal 15 meV per atom above its competing phases of other formulas, which is within the functional's error, so it is taken as level with them, which narrows the chemical potentials' range or fixes them.", "At a charge of −2 the defect can capture a hole from the valence-band top, which frees 1.55 eV. The atoms then move, by 1.5 amu^½ Å in mass-weighted distance, and give 0.11 eV to phonons, so the emission peaks at 1.45 eV. Of that relaxation, 0.06 eV is the correction for the cell's size, mostly for the ions' polarisation beyond it. The motion and its forces are only those within the cell. They relax too little within the cell for the phonons' energy to be told from noise, but by a classical estimate the band is 0.17 eV wide at half its height at 300 K. As it came, that energy is 23 meV, for a Huang–Rhys factor of 4.6, which is only for information. The two states' parabolas cross 5.0 eV up, which is the classical barrier to capture without light. Any error in HSE06's gap passes into these energies. With so little relaxation the barrier can't be told from noise either. In our tests in GaN, this method's emission peaks were 0.15 to 0.9 eV too low.", "At a charge of −2 at least one starting structure didn't settle, or rearranged the whole cell, and is left out. At a charge of −2 or above, the vacancy's holes can bond the anions around it in many ways. So further starting structures brought those anions together, or moved one towards the empty site. The most promising new structures, if any, were also relaxed in r²SCAN, and count where it finds them clearly lower. A still lower one isn't ruled out. That near the conduction-band bottom, and at so high a charge, (−3/−4) may not lie in the gap at all, given the error of the correction for the cell's size.", "These further numbers aren't settled. At a charge of −3 the search for a trapped hole found one that is bound by 2.35 eV, but only 22% of it lies on its leading atom. The distortion that traps the hole costs 0.01 eV, so that its light would peak at 0.33 eV.", "These numbers aren't settled, and are only for information. With the Fermi level at the valence-band top, the formation energy came out at 3.79 eV at a charge of 0. Counted from the valence-band top, the runs put the level (+1/0) at 0.59 eV and the level (0/−1) at 0.74 eV.", "The size correction reaches 4.7 eV, so the energy at a charge of −2, −3 and −4 is less sure. The level (+2/+1) lies inside r²SCAN's own valence band, and would leave the gap if it moved with that edge to HSE06's. The depth of the level (−3/−4) is nearly all the valence-band top's move to HSE06's and the size correction, so it may in truth be shallow. Its structure at a charge of +2 and +1 isn't described here, and may differ by bonds that are broken or made. Each charge's spin was chosen at a k-point that splits degenerate levels, and in PBEsol unless another came close there, so a higher one may be the true one. HSE06 often makes so wide a gap too narrow, by a few tenths of an eV or, in the widest, by over 2 eV, so levels may lie further from one edge or both than is given, and one just inside the true gap may be missed. The edges' error also passes into the formation energies of charged states, and of those with a shallow or localised carrier."], "on_the_method": {"known_error": "This sort of defect wasn't checked systematically, but donors' levels deeper than 0.1 eV were 0.4 eV from measured ones on average, and anion vacancies' 0.6 eV; formation energies were 0.5 eV off for Schottky and Frenkel pairs, nearly all in halides, and a like calculation of neutral oxygen vacancies was 0.8 eV off."}}, "run_times": {"this_property": ["Our DFT code, r²SCAN single point (8 atoms, 60 k-points): 10 s on 4 vCPUs (AMD EPYC).", "Our DFT code, HSE06 single point with band energies (8 atoms, 60 k-points, bands at 3 k-points): 53 s on 16 vCPUs (AMD EPYC).", "Our DFT code, r²SCAN single point with band energies (8 atoms, 128 k-points, bands at 4 k-points): 16 s on 4 vCPUs (AMD EPYC).", "Our DFT code, r²SCAN DFPT Γ-point phonons, permittivity and Born charges with their ground state (8 atoms, 100 k-points, further k-points of its own for the field's response): 38 s on 16 vCPUs (AMD EPYC).", "pydefect, finite-size charge corrections, 59 runs: 2 to 3 s each on 4 vCPUs (AMD EPYC), summing to 2.5 min.", "Its runs, timed or not, include those on the perfect crystal, and any on an element, but not those behind its hull of competing phases."]}}